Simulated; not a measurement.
{"formula": "CuSn4", "space_group": "I4/mmm", "property": "relaxed structure and formation energy", "method": {"name": "r²SCAN", "program": "dft", "known_error": "On alloys and other crystals with few anions or none in our tests, it missed measured formation enthalpies by 0.05 eV per atom and volumes by 1.5% on average. Its competing phases and elements may have used any of our builds. Put on one zero, their energies agreed within 0.13 meV per atom in nine of ten, but about one magnetic run in fifty ended in another state."}, "notes": ["A learned potential took the relaxation's first steps, and DFT finished it. No distortion of lower symmetry was looked for, except any that an order of spins or orbitals brings, so the crystal may be unstable against one.", "The values with spin–orbit coupling rest on a further run, with no atom moved. All the others leave it out.", "The hull is built from a list of measured and predicted phases of these elements, in the same method. Most of those were relaxed by a learned potential and then loosely by DFT, which in a few left the potential's cell as it was.", "In our tests the cohesive energies of 22 transition metals missed by 0.4 eV per atom on average, and a compound carries its elements' errors in proportion.", "The states at the Fermi level are averaged over about 0.1 eV.", "The formation energy is relative to fcc Cu and grey Sn.", "Our list of phases has no other structure of this formula, so none was compared.", "r²SCAN puts grey tin, the reference for Sn, about 0.1 eV per atom too far below white tin, the metal (against the real difference in Mehl et al., arXiv:2010.07168). So a metal's formation energy can be about 0.1 eV too high for each Sn atom, as our fit to measured intermetallics also finds, with a wide scatter. That changes its energy above the hull only where elemental Sn is a competing phase."], "values": {"formation_energy_eV_per_atom": 0.128, "energy_above_hull_meV_per_atom": 128, "cohesive_energy_eV_per_atom": 3.26, "band_gap_eV": 0.0, "states_at_fermi_level_per_eV_per_atom": 0.49, "unenhanced_sommerfeld_coefficient_mJ_per_K2_per_mol_of_atoms": 1.16, "density_g_per_cm3": 7.19, "volume_Å3_per_atom": 24.88, "magnetic_order": "none", "formation_energy_with_spin_orbit_eV_per_atom": 0.131, "band_gap_with_spin_orbit_eV": 0.0, "states_at_fermi_level_with_spin_orbit_per_eV_per_atom": 0.48, "dimensions_of_bonding": 3, "is_polar": false, "nearest_neighbours_Å": {"Cu–Sn": 2.76}, "neighbours": {"Cu": "8 Sn at 2.76 Å [cube]", "Sn": "2 Cu at 2.76 Å and 6 Sn (1 at 3.03, 4 at 3.13 and 1 at 3.31 Å)"}, "lowest_mixture_of_other_formulas": [{"formula": "Sn", "share_of_atoms": 0.8}, {"formula": "Cu", "share_of_atoms": 0.2}], "energy_above_that_mixture_meV_per_atom": 128}, "structure": {"cell": {"a": 4.429, "c": 12.685}, "sites": [["Cu", "2a", 0, 0, 0], ["Sn", "8g", 0, 0.5, 0.1305]], "relaxed_in": "r²SCAN", "before_relaxation": {"source": "a guess, made by putting other elements into another crystal's structure, and relaxing or resizing it with learned potentials", "space_group": "I4/mmm", "cell": {"a": 4.453, "c": 12.582}, "sites": [["Cu", "2a", 0, 0, 0], ["Sn", "8g", 0, 0.5, 0.1295]]}}, "notes_on_the_results": {"notes": ["No moments survive from a start with parallel spins."]}, "run_times": {"relaxation_and_ground_state": ["The learned potential PET-MAD, first guess at the structure, which DFT may not use (5 atoms): 13 s on 4 vCPUs (AMD EPYC).", "r²SCAN single point, 4 runs (5 atoms): from 6 s (243 k-points, light settings) to 10 s (243 k-points, spin-polarised, light settings) on 4 vCPUs (AMD EPYC), summing to 34 s.", "r²SCAN relaxation (5 atoms, 288 k-points, 4 steps): 10 s on 4 vCPUs (AMD EPYC).", "r²SCAN single point with band energies (5 atoms, 400 k-points, bands at 172 k-points): 17 s on 4 vCPUs (AMD EPYC).", "r²SCAN single point with density of states (5 atoms, 147 k-points, 1,176-point k-mesh for the density of states): 14 s on 4 vCPUs (AMD EPYC).", "r²SCAN+SOC single point with density of states (5 atoms, 147 k-points, 1,176-point k-mesh for the density of states): 10 s on 16 vCPUs (AMD EPYC).", "Together these used 8.5 vCPU-minutes."]}}